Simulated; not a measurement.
{"formula": "InOCl", "space_group": "Pmmn", "property": "Seebeck coefficient against doping and temperature", "of": {"carriers": "electrons"}, "method": {"name": "Boltzmann equation at a constant relaxation time, on r²SCAN's bands with spin–orbit coupling and without rVV10", "program": "The DFT code and BoltzTraP2 26.3.1", "known_error": "In our only tests with gaps over 1 eV in r²SCAN, on three oxides and TiCoSb, whose gaps reach 2.2 eV, it fell short of all 14 measured coefficients, typically by a third. Our checks add no k-points between the lines that a note describes, so a value can occasionally be off by several times what they show, above all where many bands cross near an edge, as in a supercell."}, "notes": ["Each mass is that of one parabolic band with as many electrons and the same conductivity or Seebeck coefficient.", "The values without an axis are for grains of all orientations side by side.", "While one sign of carrier conducts, the coefficient depends on how the relaxation time changes with energy, and not on its length. The second set of values has scattering in proportion to the density of states, which in doped crystals missed measurements by more, nearly always falling short, and sometimes had the wrong sign.", "The highest power factor is sought among the dopings of 10¹⁷ to 10²¹ per cm³ that give the coefficient the carriers' own sign, and leave the Fermi level within 0.5 eV of the gap.", "Doping only moves the Fermi level in the static crystal's bands, which is crude at 10²¹ per cm³. Phonon drag and polarons are left out, and whether the crystal can be so doped or so heated isn't calculated.", "The remaining notes are on the crystal's structure and ground state.", "The gap in r²SCAN+rVV10 is typically 20 to 30% too narrow, by our tests."], "caution": "Some of these results are doubtful; see the notes after them.", "structure": {"origin_choice": 2, "cell": {"a": 3.533, "b": 4.077, "c": 8.064}, "sites": [["In", "2a", 0.25, 0.25, 0.1233], ["O", "2b", 0.25, 0.75, 0.0459], ["Cl", "2b", 0.25, 0.75, 0.6535]], "relaxed_in": "r²SCAN+rVV10", "starting_structure": "a calculated one from the Materials Project"}, "values": {"net_doping_per_cm3": [1e+18, 1e+19, 1e+20, 1e+21], "seebeck_coefficient_microvolt_per_K": {"300 K": [-359, -174, -50, null], "600 K": [-450, -257, -96, null], "900 K": [-505, -309, -134, null]}, "seebeck_coefficient_with_scattering_by_density_of_states_microvolt_per_K": {"300 K": [-313, -133, -28, null], "600 K": [-400, -208, -58, null], "900 K": [-450, -256, -86, null]}, "seebeck_coefficient_by_axis_microvolt_per_K": {"a": {"300 K": [-360, -174, -51, null], "600 K": [-451, -257, -97, null], "900 K": [-506, -310, -136, null]}, "b": {"300 K": [-360, -175, -52, null], "600 K": [-452, -259, -99, null], "900 K": [-509, -314, -140, null]}, "c": {"300 K": [-358, -172, -48, null], "600 K": [-446, -252, -90, null], "900 K": [-497, -301, -122, null]}}, "conductivity_over_relaxation_time_1e18_per_ohm_m_s": {"300 K": [0.079, 0.78, 7.1, null], "600 K": [0.075, 0.75, 6.9, null], "900 K": [0.072, 0.71, 6.6, null]}, "conductivity_over_relaxation_time_by_axis_1e18_per_ohm_m_s": {"a": {"300 K": [0.092, 0.91, 8.3, null], "600 K": [0.088, 0.88, 8.1, null], "900 K": [0.084, 0.84, 7.9, null]}, "b": {"300 K": [0.081, 0.8, 7.5, null], "600 K": [0.078, 0.78, 7.3, null], "900 K": [0.075, 0.75, 7.2, null]}, "c": {"300 K": [0.064, 0.62, 5.4, null], "600 K": [0.059, 0.59, 5.2, null], "900 K": [0.055, 0.54, 4.9, null]}}, "fermi_level_above_the_conduction_band_bottom_eV": {"300 K": [-0.04, 0.03, 0.21, null], "600 K": [-0.14, -0.01, 0.2, null], "900 K": [-0.26, -0.08, 0.17, null]}, "conductivity_mass_in_electron_masses": {"300 K": [0.36, 0.36, 0.4, null], "600 K": [0.37, 0.38, 0.41, null], "900 K": [0.39, 0.4, 0.42, null]}, "seebeck_mass_in_electron_masses": {"300 K": [0.35, 0.35, 0.37, null], "600 K": [0.36, 0.36, 0.37, null], "900 K": [0.36, 0.36, 0.37, null]}, "highest_power_factor_over_relaxation_time_1e10_W_per_m_K2_s": {"300 K": 2.4, "600 K": 6.7, "900 K": 12}, "doping_at_that_power_factor_per_cm3": {"300 K": 2e+19, "600 K": 5e+19, "900 K": 9e+19}, "seebeck_coefficient_at_that_power_factor_microvolt_per_K": {"300 K": -131, "600 K": -134, "900 K": -139}, "gap_of_these_bands_eV": 3.12}, "ground_state": {"method": "r²SCAN+rVV10", "program": "dft", "energy_above_hull_meV_per_atom": 0, "magnetic_order": "none"}, "notes_on_the_results": {"notes": ["The bands have a gap of 3.12 eV, against a gap of 3.12 eV without spin–orbit coupling.", "Within 0.3 eV of their bottom, the conduction bands have minima at Γ (one valley).", "The sums count the calculated bands' states within 1.2 eV of the band edges, with BoltzTraP2's limit on the Fermi function's argument (fd._FD_XMAX) set to 60. For the second set, our script finds the mean squared velocity at each energy in bins of 0.005 meV, on up to eight randomly shifted k-meshes.", "BoltzTraP2 interpolated the bands from 893 k-points that symmetry leaves distinct, and misses further points near the edges by about 1 meV. The crystal's lattice planes lie up to 8.1 Å apart, so each k-point near a band edge was put on a line of 12 across the zone, at right angles to those planes. As a check, the sums were repeated with lines of half as many, and with a Fourier series that is smoother from one line to the next, each time with other random shifts. That changes the given tables of Seebeck coefficients and conductivities by 1% or less, with a coefficient's size taken as at least 86 μV/K and at most 500.", "A null Seebeck coefficient at one doping is where the Fermi level would lie over 0.5 eV beyond the gap, which wasn't calculated.", "The remaining notes are on the crystal's structure and ground state.", "Learned potentials relaxed some other structures of this formula and put them higher, and DFT didn't calculate them, so one may still be lower."]}, "run_times": {"this_property": ["r²SCAN single point, 2 runs (6 atoms): 5 s (80 k-points) and 7 s (336 k-points) on 4 vCPUs (AMD EPYC).", "r²SCAN single point with band energies, 4 runs (6 atoms, 80 k-points): from 5 s (bands at 16 k-points) to 9 s (bands at 109 k-points) on 4 vCPUs (AMD EPYC), summing to 25 s.", "r²SCAN+SOC single point with band energies, 3 runs (6 atoms, 80 k-points): from 7 s (bands at 72 k-points) to 13 s (bands at 191 k-points) on 16 vCPUs (AMD EPYC), summing to 30 s.", "r²SCAN+SOC single point with band energies, 2 runs (6 atoms, 80 k-points, bands at 233 k-points): 30 to 45 s each on 4 vCPUs (Intel Xeon).", "BoltzTraP2, band interpolation and Boltzmann transport, 3 runs (6 atoms, 8 bands): from 17 s (893 irreducible k-points) to 18 s (619 irreducible k-points) on 4 vCPUs (AMD EPYC), summing to 53 s.", "BoltzTraP2, band interpolation and search for valleys (6 atoms, 8 bands, 433 irreducible k-points): 3 s on 4 vCPUs (AMD EPYC).", "Together these used 19 vCPU-minutes."]}}